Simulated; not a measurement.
{"material": "amorphous SiO₂/largely crystalline HfO₂ with an oxide layer of 50% Al and 50% B", "family": "dipole layers between amorphous silica and largely crystalline hafnia", "design": {"dopant": "Al", "codopant": "B", "share": 50}, "added_cations_1e14_per_cm2": {"Al": 3.63, "B": 3.63}, "method": "Learned potentials made this structure. NEP89 quenched the two films, and PET-MAD relaxed them, and then, with every mass set to 25 u, melted the middle of the stack at 5000 K, held it at 3200 K for 4.5 ps, cooled it to 1400 K in 9 ps and then to 100 K, and relaxed it. r²SCAN at 500 eV (PAW, Γ point, dipole correction) then relaxed it for up to 12 steps, towards 0.12 eV/Å. Atoms tagged 0 stayed where the potentials put them, and those tagged 2 moved as one body. The undoped stacks' and crystalline oxides' values were calculated beforehand in the DFT code, with the same PAW files. A threshold shift is the vacuum step of a blank, which is the same stack with a layer of HfO₂, less this stack's.", "check_against_measurements": "This method missed its check: for six elements, differences between mean shifts were 0.32 V off, where 0.25 was allowed and predicting no change gives 0.44. That supports a large change's direction, and not its size. The other quantities are unchecked. Measured with Al alone, in other stacks: +40 mV for each 10¹⁴/cm² (Suarez-Segovia et al., IEEE Electron Device Letters), and +0.12 V for 0.56 nm of its oxide (Zheng et al., IEEE Transactions on Electron Devices, 2022). No measured shift was compared for B.", "limits": "There is no silicon channel, gate metal or fixed charge, and the layer was put at the interface by hand. The potentials have no explicit long-range electrostatics. PET-MAD's energies favour large dipoles more than r²SCAN's do, so it probably exaggerates differences between layers. The slab's free faces can set its gap. The melt's height is fixed by an assumed volume for each oxide, which the added thickness mostly repeats.", "note": "This is one small glass. Its step scatters from glass to glass by 0.6 to 1.2 V, depending on the layer, so only the mean of many is a prediction. A state's shares are as the DFT code divides it among the atoms, and another division would give other shares.", "zero_of_the_shifts": "The blank only adds HfO₂ to HfO₂, which should shift nothing, yet its vacuum step lies 0.26 ± 0.05 V from that of the stack with no layer, for an unknown cause. So the zero of these shifts is unsure by about that much, and those from the blank were mostly more negative than the measured ones.", "threshold_shift_of_all_cells_V": {"mean": 0.003, "standard_error": 0.094, "cells": 128, "mean_from_the_stack_with_no_layer": 0.268}, "r2SCAN": {"vacuum_step_hafnia_less_silica_eV": -0.84, "slab_gap_eV": 4.222, "highest_filled_state_shares": {"Si": 0.0, "O": 0.96, "Hf": 0.03, "B": 0.0, "Al": 0.01}, "lowest_empty_state_shares": {"Si": 0.01, "O": 0.36, "Hf": 0.61, "B": 0.01, "Al": 0.01}, "threshold_shift_V": -0.401, "largest_force_left_eV_per_angstrom": 0.079, "dopants": {"Al": {"effective_coordination_number": 4.2, "oxygen_bond_angstrom": 1.804, "share_of_its_oxygens_on_Si": 0.41, "share_of_its_oxygens_on_Hf": 0.82}, "B": {"effective_coordination_number": 3.13, "oxygen_bond_angstrom": 1.389, "share_of_its_oxygens_on_Si": 0.33, "share_of_its_oxygens_on_Hf": 0.67}}, "Si_O_Si_bridges": 41, "oxygens_on_one_Si": 14, "O_O_bonds": 0}, "structure_from_the_learned_potentials": {"cell_angstrom": [10.5, 10.5, 29.0], "elements": "Si Si O O O O Si Si O Si Si Si O O Si O O O O O Si Si Si O Si Si O O Si Si O Si O O O O O Si Si O O O O O O O O O O O Si O Si O O O Si O O O Si O O O O O O O O Si Si O O O O O Hf Hf Hf O O O Hf O O O O O Hf O Hf O Hf O O O O Hf O O Hf O Hf Hf Hf O O Hf Hf O Hf O O O O O Hf O O O O O Hf Hf Hf O Hf O Hf O O O O O O Hf O O O O O Hf O Hf B B O O O O Al O B Al O O O Al Al O O B O O", "tags": "11101110100010000010101010011111000100001110011001001010010111100110010111211111121212222121212112221222111211222212111221212112221111222222112111111111111111111111", "positions_angstrom": [[0.404, 1.551, 10.539], [8.067, 1.109, 9.435], [1.796, 5.619, 9.758], [2.651, 1.291, 7.47], [2.049, 9.671, 13.423], [0.564, 0.503, 14.663], [3.315, 10.313, 12.749], [8.625, 1.405, 6.36], [4.873, 4.175, 14.1], [2.862, 2.906, 7.4], [1.826, 6.92, 8.753], [10.411, 3.842, 6.31], [3.382, 6.755, 14.599], [6.499, 3.457, 7.633], [7.624, 4.631, 7.678], [4.256, 3.054, 6.479], [7.015, 5.874, 6.854], [8.949, 10.359, 5.938], [0.606, 2.013, 12.111], [7.37, 8.236, 5.812], [9.9, 1.474, 15.224], [3.783, 0.12, 7.507], [2.026, 4.022, 9.955], [3.461, 9.398, 6.476], [7.762, 8.735, 12.122], [7.291, 8.768, 9.018], [8.755, 1.414, 8.003], [0.433, 8.514, 14.577], [8.847, 3.472, 13.214], [7.523, 3.896, 10.518], [9.007, 2.014, 13.915], [1.958, 2.712, 12.638], [2.096, 7.242, 5.607], [6.136, 8.044, 8.128], [7.091, 1.838, 5.874], [5.81, 4.926, 17.496], [9.135, 4.276, 7.223], [0.604, 6.722, 6.094], [6.324, 7.329, 6.664], [3.176, 3.6, 8.858], [2.261, 3.125, 14.189], [9.415, 0.957, 10.365], [7.235, 2.391, 9.962], [7.843, 4.937, 9.241], [9.776, 2.42, 5.728], [7.629, 8.255, 10.538], [1.725, 8.303, 9.626], [1.421, 3.504, 6.893], [3.222, 7.095, 7.93], [8.763, 3.661, 11.579], [3.409, 7.758, 6.452], [8.639, 8.682, 8.059], [6.069, 3.778, 12.994], [4.869, 7.239, 5.943], [3.465, 9.55, 11.359], [10.0, 7.893, 5.829], [8.78, 8.806, 6.41], [1.494, 0.385, 10.184], [7.026, 10.352, 9.266], [6.238, 4.348, 11.462], [9.794, 5.57, 14.936], [6.864, 9.514, 15.148], [0.786, 2.94, 9.726], [5.224, 0.85, 7.283], [3.758, 9.966, 8.968], [9.993, 4.468, 13.749], [2.441, 3.807, 11.532], [0.204, 5.249, 5.474], [0.657, 6.54, 7.711], [2.557, 9.658, 10.013], [5.748, 2.313, 6.761], [7.194, 10.223, 12.416], [6.343, 6.516, 15.539], [4.14, 2.582, 19.111], [7.894, 2.505, 23.521], [5.72, 2.184, 12.942], [2.02, 7.506, 15.745], [5.202, 4.249, 19.308], [5.171, 7.668, 19.327], [3.932, 1.174, 16.309], [5.967, 9.493, 19.93], [2.644, 6.01, 23.515], [10.377, 7.807, 19.255], [10.336, 2.508, 23.464], [9.317, 6.915, 14.121], [7.896, 6.004, 23.516], [2.638, 9.509, 23.518], [10.29, 7.761, 21.507], [9.041, 7.757, 23.094], [2.17, 9.533, 15.822], [6.454, 9.505, 21.994], [0.535, 2.54, 19.877], [9.042, 0.754, 23.096], [9.079, 6.262, 18.826], [7.567, 4.252, 21.704], [6.006, 0.531, 17.504], [1.163, 7.389, 17.704], [3.788, 0.756, 23.094], [5.04, 0.755, 21.509], [7.569, 0.753, 21.708], [4.207, 2.153, 14.325], [5.041, 7.754, 21.507], [3.788, 7.758, 23.091], [3.79, 4.257, 23.096], [10.445, 0.65, 19.243], [9.261, 9.318, 18.529], [0.114, 2.752, 15.876], [1.204, 6.01, 21.988], [7.83, 9.706, 17.086], [6.334, 6.086, 19.859], [6.454, 6.004, 21.993], [7.568, 7.756, 21.706], [5.04, 4.256, 21.511], [10.292, 0.756, 21.508], [0.934, 9.47, 19.928], [10.337, 6.009, 23.461], [2.318, 5.752, 18.228], [6.559, 2.451, 19.774], [3.031, 4.459, 16.553], [2.318, 7.76, 21.7], [2.319, 0.76, 21.702], [6.485, 7.956, 17.926], [6.453, 2.502, 21.994], [7.554, 6.217, 17.389], [1.202, 9.51, 21.989], [1.184, 0.794, 17.773], [4.945, 0.731, 19.353], [10.332, 9.51, 23.463], [1.205, 2.508, 21.991], [2.643, 2.509, 23.52], [8.368, 7.907, 16.32], [8.783, 5.234, 16.114], [3.843, 5.786, 19.475], [0.893, 4.357, 17.808], [5.079, 9.505, 23.461], [9.041, 4.254, 23.091], [5.085, 2.505, 23.468], [5.087, 6.009, 23.467], [7.89, 9.506, 23.526], [2.319, 4.258, 21.704], [1.004, 5.969, 19.875], [10.156, 4.327, 19.363], [10.291, 4.254, 21.506], [4.579, 5.655, 15.72], [1.254, 9.824, 14.582], [9.906, 8.102, 13.724], [0.852, 5.684, 15.464], [3.099, 1.485, 12.584], [3.613, 6.996, 17.125], [7.022, 7.686, 13.078], [2.636, 0.102, 17.198], [8.92, 0.595, 16.183], [7.846, 2.426, 19.159], [6.39, 0.199, 13.891], [7.442, 4.088, 13.762], [4.582, 10.488, 13.737], [8.348, 3.654, 18.845], [7.281, 7.794, 14.804], [1.365, 3.937, 16.049], [8.483, 1.267, 18.945], [3.647, 10.007, 18.528], [5.331, 1.015, 16.427], [5.974, 1.472, 15.302], [9.381, 8.775, 12.676]]}, "structure_after_r2SCAN": {"cell_angstrom": [10.5, 10.5, 29.0], "elements": "Si Si O O O O Si Si O Si Si Si O O Si O O O O O Si Si Si O Si Si O O Si Si O Si O O O O O Si Si O O O O O O O O O O O Si O Si O O O Si O O O Si O O O O O O O O Si Si O O O O O Hf Hf Hf O O O Hf O O O O O Hf O Hf O Hf O O O O Hf O O Hf O Hf Hf Hf O O Hf Hf O Hf O O O O O Hf O O O O O Hf Hf Hf O Hf O Hf O O O O O O Hf O O O O O Hf O Hf B B O O O O Al O B Al O O O Al Al O O B O O", "tags": "11101110100010000010101010011111000100001110011001001010010111100110010111211111121212222121212112221222111211222212111221212112221111222222112111111111111111111111", "positions_angstrom": [[0.394, 1.533, 10.496], [8.06, 1.097, 9.425], [1.792, 5.615, 9.747], [2.651, 1.291, 7.47], [2.012, 9.628, 13.27], [0.56, 0.451, 14.525], [3.299, 10.296, 12.675], [8.625, 1.405, 6.36], [4.846, 4.081, 13.935], [2.862, 2.906, 7.4], [1.826, 6.92, 8.753], [10.411, 3.842, 6.31], [3.344, 6.668, 14.399], [6.499, 3.457, 7.633], [7.624, 4.631, 7.678], [4.256, 3.054, 6.479], [7.015, 5.874, 6.854], [8.949, 10.359, 5.938], [0.568, 1.992, 12.066], [7.37, 8.236, 5.812], [9.86, 1.372, 15.079], [3.783, 0.12, 7.507], [2.008, 4.018, 9.936], [3.461, 9.398, 6.476], [7.786, 8.748, 12.049], [7.291, 8.768, 9.018], [8.755, 1.414, 8.003], [0.415, 8.469, 14.45], [8.84, 3.339, 13.098], [7.502, 3.861, 10.461], [8.93, 1.865, 13.771], [1.911, 2.692, 12.588], [2.096, 7.242, 5.607], [6.136, 8.044, 8.128], [7.091, 1.838, 5.874], [5.808, 4.8, 17.227], [9.135, 4.276, 7.223], [0.604, 6.722, 6.094], [6.324, 7.329, 6.664], [3.176, 3.6, 8.858], [2.21, 3.08, 14.145], [9.409, 0.932, 10.338], [7.193, 2.366, 9.904], [7.843, 4.937, 9.241], [9.776, 2.42, 5.728], [7.657, 8.219, 10.492], [1.706, 8.305, 9.608], [1.421, 3.504, 6.893], [3.222, 7.095, 7.93], [8.751, 3.582, 11.479], [3.409, 7.758, 6.452], [8.639, 8.682, 8.059], [6.079, 3.671, 12.9], [4.869, 7.239, 5.943], [3.498, 9.52, 11.306], [10.0, 7.893, 5.829], [8.78, 8.806, 6.41], [1.498, 0.377, 10.165], [7.026, 10.352, 9.266], [6.207, 4.281, 11.392], [9.86, 5.486, 14.657], [6.714, 9.577, 15.006], [0.778, 2.926, 9.686], [5.224, 0.85, 7.283], [3.758, 9.966, 8.968], [10.052, 4.273, 13.582], [2.413, 3.796, 11.51], [0.204, 5.249, 5.474], [0.657, 6.54, 7.711], [2.553, 9.647, 9.994], [5.748, 2.313, 6.761], [7.172, 10.219, 12.294], [6.246, 6.481, 15.32], [4.077, 2.453, 18.862], [7.822, 2.363, 23.248], [5.76, 2.064, 12.87], [1.994, 7.434, 15.548], [5.155, 4.114, 19.035], [5.119, 7.536, 19.043], [3.886, 1.111, 16.178], [5.908, 9.353, 19.66], [2.572, 5.868, 23.241], [10.33, 7.663, 19.008], [10.264, 2.366, 23.19], [9.547, 6.749, 13.698], [7.824, 5.862, 23.243], [2.565, 9.367, 23.245], [10.217, 7.618, 21.234], [8.968, 7.615, 22.82], [2.174, 9.458, 15.638], [6.381, 9.363, 21.72], [0.448, 2.394, 19.606], [8.969, 0.612, 22.822], [9.034, 6.122, 18.538], [7.495, 4.11, 21.431], [5.954, 0.428, 17.336], [1.134, 7.279, 17.472], [3.716, 0.614, 22.82], [4.968, 0.613, 21.236], [7.497, 0.61, 21.434], [4.161, 2.11, 14.262], [4.968, 7.612, 21.234], [3.716, 7.616, 22.817], [3.718, 4.115, 22.822], [10.371, 0.499, 18.986], [9.215, 9.162, 18.294], [0.038, 2.67, 15.712], [1.132, 5.868, 21.714], [7.763, 9.644, 16.926], [6.272, 5.948, 19.588], [6.382, 5.862, 21.719], [7.496, 7.614, 21.432], [4.968, 4.113, 21.237], [10.219, 0.614, 21.235], [0.884, 9.332, 19.654], [10.264, 5.867, 23.188], [2.266, 5.623, 17.994], [6.504, 2.32, 19.505], [3.032, 4.328, 16.377], [2.246, 7.618, 21.426], [2.247, 0.617, 21.429], [6.471, 7.84, 17.681], [6.381, 2.36, 21.72], [7.535, 6.112, 17.094], [1.129, 9.367, 21.715], [1.12, 0.685, 17.534], [4.858, 0.6, 19.134], [10.26, 9.367, 23.19], [1.132, 2.366, 21.717], [2.57, 2.367, 23.246], [8.298, 7.878, 16.005], [8.785, 5.229, 15.802], [3.79, 5.624, 19.23], [0.862, 4.223, 17.578], [5.006, 9.363, 23.188], [8.969, 4.111, 22.818], [5.012, 2.363, 23.194], [5.014, 5.867, 23.194], [7.817, 9.363, 23.253], [2.246, 4.116, 21.431], [0.943, 5.828, 19.614], [10.092, 4.176, 19.095], [10.218, 4.112, 21.232], [4.526, 5.572, 15.53], [1.226, 9.757, 14.442], [9.941, 8.039, 13.54], [0.886, 5.572, 15.268], [3.062, 1.474, 12.52], [3.6, 6.899, 16.938], [7.056, 7.668, 12.974], [2.59, 0.012, 17.01], [8.891, 0.484, 16.018], [7.777, 2.257, 18.873], [6.371, 0.317, 13.723], [7.45, 3.981, 13.663], [4.548, 10.494, 13.671], [8.313, 3.464, 18.54], [7.066, 7.871, 14.678], [1.353, 3.806, 15.827], [8.377, 1.069, 18.673], [3.58, 9.863, 18.311], [5.292, 0.973, 16.292], [5.934, 1.534, 15.225], [9.382, 8.824, 12.587]]}, "run_times": ["melt and quench of 2 cells with the learned potential PET-MAD, 64 runs (164 atoms): 2,103 to 6,297 s each on 4 vCPUs (AMD EPYC, Intel Xeon).", "r²SCAN relaxation, 128 runs (164 atoms): 118 to 925 s each on 16 vCPUs (AMD EPYC, Intel Xeon).", "HSE06 single point, 4 runs (164 atoms): 369 to 558 s each on 16 vCPUs (AMD EPYC)."]}